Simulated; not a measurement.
{"formula": "Tl2PbCr2O8", "space_group": "R-3m", "property": "band gap under pressure", "method": {"name": "r²SCAN, from cells of slightly less and more volume with the shape and atoms relaxed, at 0 K", "program": "dft", "known_error": "In our tests of r²SCAN on nine mostly stiff crystals without moments, the gap's dE/d ln V was on average 1.0 eV from the measured one and its dE/dP 7 meV per GPa, though a soft crystal's error per GPa can be many times that."}, "notes": ["The slopes leave out spin–orbit coupling, which can change them.", "The remaining notes are on the crystal's structure and ground state.", "The gap in r²SCAN is typically 20 to 30% too narrow, by our tests.", "With spin–orbit coupling a gap in r²SCAN is usually too narrow, so it needn't be nearer the real one than the gap without."], "values": {"gap_slope_with_pressure_meV_per_GPa": null, "gap_slope_with_log_volume_eV": 3.56, "least_direct_gap_slope_with_log_volume_eV": 1.83, "hydrostatic_bulk_modulus_GPa": null}, "structure": {"cell": {"a": 5.747, "c": 21.72}, "sites": [["Tl", "6c", 0, 0, 0.2008], ["Pb", "3a", 0, 0, 0], ["Cr", "6c", 0, 0, 0.3959], ["O", "6c", 0, 0, 0.3211], ["O", "18h", 0.1569, 0.8431, 0.5794]], "relaxed_in": "r²SCAN", "starting_structure": "a calculated one from the Materials Cloud three-dimensional crystals database, as copied in the data set Massive Atomic Diversity"}, "ground_state": {"method": "r²SCAN", "program": "dft", "energy_above_hull_meV_per_atom": 0, "band_gap_eV": 2.27, "band_gap_with_spin_orbit_eV": 2.11, "magnetic_order": "none"}, "notes_on_the_results": {"notes": ["With 2% less and more volume (steps of 0.02 in ln V), and the shape and atoms relaxed, the pressure changes by +0.87 and −0.71 GPa, which is a bulk modulus of 39.4 GPa. Each 1% of volume changes a by 0.30% and c by 0.39%. Since layers, chains and molecules are too easily squeezed without dispersion forces, that modulus can't be trusted, and nor can a slope per GPa, so neither counts as a result.", "The r²SCAN gap changes by −78 meV when squeezed and by +65 meV when stretched, so dE/d ln V is 3.56 eV and dE/dP is −90.3 meV per GPa.", "The least direct gap changes by −42 meV when squeezed and by +31 meV when stretched, so its dE/d ln V is 1.83 eV and its dE/dP is −46.3 meV per GPa."]}, "run_times": {"this_property": ["r²SCAN relaxation in a fixed cell, 7 runs (13 atoms, 196 k-points): from 7 s (1 step) to 15 s (6 steps) on 16 vCPUs (AMD EPYC), summing to 74 s.", "r²SCAN single point with band energies, 3 runs (13 atoms, bands at 27 k-points): from 8 s (4×4×4 k-mesh) to 10 s (50 k-points) on 4 vCPUs (AMD EPYC), summing to 28 s.", "Together these used 22 vCPU-minutes."]}}